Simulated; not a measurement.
{"material": "amorphous Hf₀.₈Ba₀.₂O₁.₈ on GaN", "family": "amorphous insulators on GaN and silicon carbide", "design": {"channel": "GaN", "host": "Hf", "guest": "Ba", "share": 0.2, "nitrogen": 0}, "what": "one periodic stack of amorphous Hf₀.₈Ba₀.₂O₁.₈ and GaN(0001), with two interfaces", "formula": "Ba7Ga120Hf28H18N120O72", "method": "Quenched from the melt with the learned potential PET-MAD, and partly relaxed in r²SCAN with the channel's inner planes held. The barriers use this stack's line-up, HSE06 edges for the channel, and dielectric-dependent PBE0 edges for the vibrating glass. The channel is two mirrored halves, whose backs are capped with hydrogen and face each other across a gap.", "check_against_measurements": {"summary": "Barriers for holes were compared with 18 photoemission values from three groups, mostly of simple oxides on GaN. A change of insulator within one group's values was 0.63 eV off, against 1.03 eV for predicting no change, but among the metal oxides alone it was hardly better than predicting no change. Barriers for electrons failed the same check (1.6 eV off, no better than no change), and oxynitrides, the interface's own dipole and the other properties are unchecked.", "properties": {"barrier for holes": {"bar": "missed, with an error in a change of 0.63 eV, where 0.5 was allowed and predicting no change gives 1.03", "least_change_taken_as_resolved": "0.65 eV"}}, "failed": {"barrier for electrons": "an error in a change of 1.63 eV, against a bar of 0.50 and 1.60 for predicting no change"}}, "known_limit": "Against 12 measured cases on GaN and SiC, ten of this method's conduction edges were within about 0.8 eV, as often high as low. MgO's was about 3 eV too low, and that of an oxide of Al and Ti 1.5 eV too high. So a change in the barrier for electrons between insulators was no better than predicting none.", "caveats": ["By our own rule, a cell is partly crystallised if its cations' strongest Bragg peak is over half a perfect crystal's. Glassy ones have 0.15 to 0.4 of it, and some lie between.", "The hybrid's gaps of these glasses can miss those of real films by about 2 eV either way. Silica's is 9.9 eV against a measured 8.9 (Afanas'ev and Stesmans, 2000), and MgO's barriers on GaN are 2.3 eV for holes and 0.1 for electrons, against a measured 1.2 and 2.8 (Supardan and colleagues, 2019)."], "against_photoemission": "This very pair wasn't compared. In the check's HfO₂ on GaN, the barrier for holes is 0.31 eV above the median of 2 series of measurements (whose values span 1.3 eV). This design may miss by another amount.", "quench_ps": 13.8, "partly_crystallised": false, "strongest_bragg_peak_of_the_cations": 0.271, "barriers_ev": {"electrons": 1.632, "holes": 1.372}, "r2scan_gap_at_one_k_point_ev": 2.211, "largest_force_left_ev_angstrom": 0.045, "structure_from_learned_potential": {"lattice_angstrom": [[9.567, 5.524, 0.0], [-9.567, 5.524, 0.0], [0.0, 0.0, 46.714]], "sites_fractional": [["Ga", 0.0029, 0.5081, 0.599], ["Ga", 0.168, 0.8367, 0.6001], ["Ga", 0.9977, 0.9979, 0.6013], ["Ga", 0.1641, 0.3315, 0.5897], ["Ga", 0.3329, 0.6649, 0.5994], ["Ga", 0.3363, 0.1668, 0.6022], ["Ga", 0.508, 0.4999, 0.5995], ["Ga", 0.6673, 0.8332, 0.601], ["Ga", 0.4967, 0.9934, 0.6021], ["Ga", 0.6678, 0.332, 0.6028], ["Ga", 0.8351, 0.6679, 0.6017], ["Ga", 0.8326, 0.1647, 0.6005], ["N", 0.17, 0.67, 0.586], ["N", 0.3354, 0.0012, 0.587], ["N", 0.1652, 0.1636, 0.5867], ["N", 0.3364, 0.4969, 0.5862], ["N", 0.5014, 0.8311, 0.5864], ["N", 0.5032, 0.331, 0.5868], ["N", 0.6706, 0.6697, 0.5868], ["N", 0.8319, 0.9997, 0.5868], ["N", 0.6637, 0.1636, 0.5882], ["N", 0.8314, 0.5002, 0.587], ["N", 0.999, 0.8331, 0.5866], ["N", 0.9989, 0.3369, 0.5857], ["Ga", 0.1673, 0.6678, 0.5446], ["Ga", 0.3342, 0.0002, 0.5455], ["Ga", 0.1667, 0.1627, 0.5442], ["Ga", 0.3366, 0.5024, 0.5437], ["Ga", 0.5012, 0.8342, 0.5451], ["Ga", 0.5007, 0.3323, 0.5454], ["Ga", 0.6682, 0.668, 0.5451], ["Ga", 0.833, 0.9997, 0.5452], ["Ga", 0.6651, 0.1662, 0.546], ["Ga", 0.8317, 0.5, 0.5453], ["Ga", 0.9993, 0.8325, 0.5452], ["Ga", 0.9968, 0.3337, 0.5436], ["N", 0.0, 0.5, 0.5313], ["N", 0.1667, 0.8333, 0.5313], ["N", 0.0, 0.0, 0.5313], ["N", 0.1667, 0.3333, 0.5313], ["N", 0.3333, 0.6667, 0.5313], ["N", 0.3333, 0.1667, 0.5313], ["N", 0.5, 0.5, 0.5313], ["N", 0.6667, 0.8333, 0.5313], ["N", 0.5, 0.0, 0.5313], ["N", 0.6667, 0.3333, 0.5313], ["N", 0.8333, 0.6667, 0.5313], ["N", 0.8333, 0.1667, 0.5313], ["Ga", 0.0, 0.5, 0.4894], ["Ga", 0.1667, 0.8333, 0.4894], ["Ga", 0.0, 0.0, 0.4894], ["Ga", 0.1667, 0.3333, 0.4894], ["Ga", 0.3333, 0.6667, 0.4894], ["Ga", 0.3333, 0.1667, 0.4894], ["Ga", 0.5, 0.5, 0.4894], ["Ga", 0.6667, 0.8333, 0.4894], ["Ga", 0.5, 0.0, 0.4894], ["Ga", 0.6667, 0.3333, 0.4894], ["Ga", 0.8333, 0.6667, 0.4894], ["Ga", 0.8333, 0.1667, 0.4894], ["N", 0.1667, 0.6667, 0.4757], ["N", 0.3333, 1.0, 0.4757], ["N", 0.1667, 0.1667, 0.4757], ["N", 0.3333, 0.5, 0.4757], ["N", 0.5, 0.8333, 0.4757], ["N", 0.5, 0.3333, 0.4757], ["N", 0.6667, 0.6667, 0.4757], ["N", 0.8333, 1.0, 0.4757], ["N", 0.6667, 0.1667, 0.4757], ["N", 0.8333, 0.5, 0.4757], ["N", 0.0, 0.8333, 0.4757], ["N", 1.0, 0.3333, 0.4757], ["Ga", 0.1667, 0.6667, 0.4338], ["Ga", 0.3333, 1.0, 0.4338], ["Ga", 0.1667, 0.1667, 0.4338], ["Ga", 0.3333, 0.5, 0.4338], ["Ga", 0.5, 0.8333, 0.4338], ["Ga", 0.5, 0.3333, 0.4338], ["Ga", 0.6667, 0.6667, 0.4338], ["Ga", 0.8333, 1.0, 0.4338], ["Ga", 0.6667, 0.1667, 0.4338], ["Ga", 0.8333, 0.5, 0.4338], ["Ga", 0.0, 0.8333, 0.4338], ["Ga", 1.0, 0.3333, 0.4338], ["N", 0.0, 0.5, 0.4201], ["N", 0.1667, 0.8333, 0.4201], ["N", 0.0, 0.0, 0.4201], ["N", 0.1667, 0.3333, 0.4201], ["N", 0.3333, 0.6667, 0.4201], ["N", 0.3333, 0.1667, 0.4201], ["N", 0.5, 0.5, 0.4201], ["N", 0.6667, 0.8333, 0.4201], ["N", 0.5, 0.0, 0.4201], ["N", 0.6667, 0.3333, 0.4201], ["N", 0.8333, 0.6667, 0.4201], ["N", 0.8333, 0.1667, 0.4201], ["Ga", 0.0, 0.5, 0.3782], ["Ga", 0.1667, 0.8333, 0.3782], ["Ga", 0.0, 0.0, 0.3782], ["Ga", 0.1667, 0.3333, 0.3782], ["Ga", 0.3333, 0.6667, 0.3782], ["Ga", 0.3333, 0.1667, 0.3782], ["Ga", 0.5, 0.5, 0.3782], ["Ga", 0.6667, 0.8333, 0.3782], ["Ga", 0.5, 0.0, 0.3782], ["Ga", 0.6667, 0.3333, 0.3782], ["Ga", 0.8333, 0.6667, 0.3782], ["Ga", 0.8333, 0.1667, 0.3782], ["N", 0.1667, 0.6667, 0.3645], ["N", 0.3333, 1.0, 0.3645], ["N", 0.1667, 0.1667, 0.3645], ["N", 0.3333, 0.5, 0.3645], ["N", 0.5, 0.8333, 0.3645], ["N", 0.5, 0.3333, 0.3645], ["N", 0.6667, 0.6667, 0.3645], ["N", 0.8333, 1.0, 0.3645], ["N", 0.6667, 0.1667, 0.3645], ["N", 0.8333, 0.5, 0.3645], ["N", 0.0, 0.8333, 0.3645], ["N", 1.0, 0.3333, 0.3645], ["H", 0.3333, 1.0, 0.3427], ["H", 0.1667, 0.1667, 0.3427], ["H", 0.3333, 0.5, 0.3427], ["H", 0.5, 0.8333, 0.3427], ["H", 0.6667, 0.6667, 0.3427], ["H", 0.6667, 0.1667, 0.3427], ["H", 0.8333, 0.5, 0.3427], ["H", 0.0, 0.8333, 0.3427], ["H", 1.0, 0.3333, 0.3427], ["Ga", 0.0018, 0.5013, 0.9997], ["Ga", 0.1695, 0.8348, 0.9981], ["Ga", 0.9981, 0.0005, 0.9997], ["Ga", 0.1662, 0.3333, 0.9999], ["Ga", 0.3324, 0.6669, 0.9998], ["Ga", 0.3276, 0.1683, 0.0033], ["Ga", 0.5009, 0.5021, 0.9994], ["Ga", 0.6679, 0.8331, 0.9997], ["Ga", 0.5024, 0.9953, 0.0026], ["Ga", 0.6632, 0.3312, 0.0009], ["Ga", 0.8338, 0.6653, 0.9999], ["Ga", 0.8332, 0.1677, 0.9982], ["N", 0.1678, 0.6683, 0.0139], ["N", 0.3356, 0.0019, 0.0137], ["N", 0.1617, 0.1662, 0.015], ["N", 0.3333, 0.501, 0.0135], ["N", 0.5004, 0.829, 0.0141], ["N", 0.4982, 0.3355, 0.0141], ["N", 0.667, 0.6676, 0.0139], ["N", 0.8315, 0.0, 0.0135], ["N", 0.6673, 0.166, 0.0141], ["N", 0.8322, 0.4969, 0.0135], ["N", 0.0022, 0.8346, 0.0126], ["N", 0.9994, 0.3331, 0.013], ["Ga", 0.167, 0.6671, 0.0553], ["Ga", 0.333, 0.9993, 0.0557], ["Ga", 0.1652, 0.1666, 0.0562], ["Ga", 0.3335, 0.5002, 0.0552], ["Ga", 0.5002, 0.832, 0.0559], ["Ga", 0.5003, 0.3344, 0.0559], ["Ga", 0.6667, 0.6669, 0.0554], ["Ga", 0.8331, 0.0002, 0.0551], ["Ga", 0.6677, 0.167, 0.0557], ["Ga", 0.8337, 0.4998, 0.0553], ["Ga", 0.0006, 0.8336, 0.0548], ["Ga", 0.9998, 0.3331, 0.055], ["N", 0.0, 0.5, 0.0693], ["N", 0.1667, 0.8333, 0.0693], ["N", 0.0, 0.0, 0.0693], ["N", 0.1667, 0.3333, 0.0693], ["N", 0.3333, 0.6667, 0.0693], ["N", 0.3333, 0.1667, 0.0693], ["N", 0.5, 0.5, 0.0693], ["N", 0.6667, 0.8333, 0.0693], ["N", 0.5, 0.0, 0.0693], ["N", 0.6667, 0.3333, 0.0693], ["N", 0.8333, 0.6667, 0.0693], ["N", 0.8333, 0.1667, 0.0693], ["Ga", 0.0, 0.5, 0.1112], ["Ga", 0.1667, 0.8333, 0.1112], ["Ga", 0.0, 0.0, 0.1112], ["Ga", 0.1667, 0.3333, 0.1112], ["Ga", 0.3333, 0.6667, 0.1112], ["Ga", 0.3333, 0.1667, 0.1112], ["Ga", 0.5, 0.5, 0.1112], ["Ga", 0.6667, 0.8333, 0.1112], ["Ga", 0.5, 0.0, 0.1112], ["Ga", 0.6667, 0.3333, 0.1112], ["Ga", 0.8333, 0.6667, 0.1112], ["Ga", 0.8333, 0.1667, 0.1112], ["N", 0.1667, 0.6667, 0.1249], ["N", 0.3333, 1.0, 0.1249], ["N", 0.1667, 0.1667, 0.1249], ["N", 0.3333, 0.5, 0.1249], ["N", 0.5, 0.8333, 0.1249], ["N", 0.5, 0.3333, 0.1249], ["N", 0.6667, 0.6667, 0.1249], ["N", 0.8333, 1.0, 0.1249], ["N", 0.6667, 0.1667, 0.1249], ["N", 0.8333, 0.5, 0.1249], ["N", 0.0, 0.8333, 0.1249], ["N", 1.0, 0.3333, 0.1249], ["Ga", 0.1667, 0.6667, 0.1668], ["Ga", 0.3333, 1.0, 0.1668], ["Ga", 0.1667, 0.1667, 0.1668], ["Ga", 0.3333, 0.5, 0.1668], ["Ga", 0.5, 0.8333, 0.1668], ["Ga", 0.5, 0.3333, 0.1668], ["Ga", 0.6667, 0.6667, 0.1668], ["Ga", 0.8333, 1.0, 0.1668], ["Ga", 0.6667, 0.1667, 0.1668], ["Ga", 0.8333, 0.5, 0.1668], ["Ga", 0.0, 0.8333, 0.1668], ["Ga", 1.0, 0.3333, 0.1668], ["N", 0.0, 0.5, 0.1805], ["N", 0.1667, 0.8333, 0.1805], ["N", 0.0, 0.0, 0.1805], ["N", 0.1667, 0.3333, 0.1805], ["N", 0.3333, 0.6667, 0.1805], ["N", 0.3333, 0.1667, 0.1805], ["N", 0.5, 0.5, 0.1805], ["N", 0.6667, 0.8333, 0.1805], ["N", 0.5, 0.0, 0.1805], ["N", 0.6667, 0.3333, 0.1805], ["N", 0.8333, 0.6667, 0.1805], ["N", 0.8333, 0.1667, 0.1805], ["Ga", 0.0, 0.5, 0.2224], ["Ga", 0.1667, 0.8333, 0.2224], ["Ga", 0.0, 0.0, 0.2224], ["Ga", 0.1667, 0.3333, 0.2224], ["Ga", 0.3333, 0.6667, 0.2224], ["Ga", 0.3333, 0.1667, 0.2224], ["Ga", 0.5, 0.5, 0.2224], ["Ga", 0.6667, 0.8333, 0.2224], ["Ga", 0.5, 0.0, 0.2224], ["Ga", 0.6667, 0.3333, 0.2224], ["Ga", 0.8333, 0.6667, 0.2224], ["Ga", 0.8333, 0.1667, 0.2224], ["N", 0.1667, 0.6667, 0.2361], ["N", 0.3333, 1.0, 0.2361], ["N", 0.1667, 0.1667, 0.2361], ["N", 0.3333, 0.5, 0.2361], ["N", 0.5, 0.8333, 0.2361], ["N", 0.5, 0.3333, 0.2361], ["N", 0.6667, 0.6667, 0.2361], ["N", 0.8333, 1.0, 0.2361], ["N", 0.6667, 0.1667, 0.2361], ["N", 0.8333, 0.5, 0.2361], ["N", 0.0, 0.8333, 0.2361], ["N", 1.0, 0.3333, 0.2361], ["H", 0.3333, 1.0, 0.2579], ["H", 0.1667, 0.1667, 0.2579], ["H", 0.3333, 0.5, 0.2579], ["H", 0.5, 0.8333, 0.2579], ["H", 0.6667, 0.6667, 0.2579], ["H", 0.6667, 0.1667, 0.2579], ["H", 0.8333, 0.5, 0.2579], ["H", 0.0, 0.8333, 0.2579], ["H", 1.0, 0.3333, 0.2579], ["O", 0.2996, 0.3319, 0.9103], ["O", 0.1942, 0.3356, 0.961], ["Hf", 0.916, 0.742, 0.8919], ["O", 0.834, 0.9684, 0.6979], ["O", 0.4635, 0.5894, 0.8145], ["O", 0.8398, 0.8433, 0.9147], ["Hf", 0.4989, 0.5577, 0.7192], ["O", 0.6664, 0.9855, 0.911], ["Hf", 0.5056, 0.842, 0.9311], ["O", 0.8348, 0.6712, 0.6425], ["O", 0.3405, 0.6421, 0.6374], ["O", 0.7339, 0.5749, 0.9046], ["O", 0.6813, 0.6601, 0.6918], ["Hf", 0.4838, 0.7928, 0.6614], ["O", 0.1125, 0.8351, 0.8645], ["O", 0.621, 0.9739, 0.8036], ["O", 0.8596, 0.1989, 0.6383], ["O", 0.3408, 0.835, 0.9069], ["O", 0.3377, 0.671, 0.9591], ["O", 0.5571, 0.4075, 0.8328], ["O", 0.2992, 0.5484, 0.7401], ["O", 0.9729, 0.9692, 0.8262], ["O", 0.6253, 0.2961, 0.9619], ["Hf", 0.2231, 0.9829, 0.7664], ["Ba", 0.4558, 0.8448, 0.7548], ["O", 0.441, 0.4205, 0.7548], ["O", 0.8458, 0.4998, 0.6881], ["O", 0.4695, 0.1364, 0.9078], ["O", 0.1713, 0.3437, 0.793], ["O", 0.6605, 0.1988, 0.7438], ["Hf", 0.1578, 0.6676, 0.9356], ["O", 0.2398, 0.2013, 0.836], ["O", 0.5877, 0.7159, 0.745], ["Hf", 0.3305, 0.4947, 0.9344], ["O", 0.1803, 0.7909, 0.7552], ["O", 0.3095, 0.1554, 0.9632], ["O", 0.4992, 0.9795, 0.9621], ["Hf", 0.8816, 0.3527, 0.6614], ["O", 0.3289, 0.1771, 0.6402], ["Ba", 0.8157, 0.3914, 0.9246], ["Hf", 0.8231, 0.395, 0.7298], ["O", 0.4894, 0.3905, 0.6935], ["O", 0.9712, 0.9868, 0.6395], ["O", 0.0042, 0.1573, 0.9104], ["Hf", 0.7313, 0.0526, 0.7131], ["O", 0.756, 0.0351, 0.7542], ["Hf", 0.1078, 0.147, 0.8018], ["Hf", 0.3, 0.9765, 0.8873], ["Hf", 0.774, 0.924, 0.8124], ["O", 0.6642, 0.8055, 0.8445], ["Hf", 0.655, 0.49, 0.6675], ["O", 0.6977, 0.3494, 0.6428], ["O", 0.0003, 0.5296, 0.6382], ["O", 0.9851, 0.8212, 0.6892], ["Ba", 0.2786, 0.3602, 0.6583], ["O", 0.8083, 0.6475, 0.9618], ["O", 0.5042, 0.5208, 0.9599], ["O", 0.2067, 0.7302, 0.687], ["O", 0.6605, 0.8245, 0.642], ["Hf", 0.0244, 0.8159, 0.8265], ["O", 0.8094, 0.2479, 0.6993], ["O", 0.0613, 0.0111, 0.7673], ["O", 0.5044, 0.6699, 0.9153], ["O", 0.6914, 0.4543, 0.7418], ["O", 0.5312, 0.4977, 0.638], ["Hf", 0.194, 0.5646, 0.7053], ["O", 0.0182, 0.5167, 0.9606], ["Hf", 0.0289, 0.697, 0.6659], ["O", 0.3959, 0.6136, 0.69], ["O", 0.9034, 0.1385, 0.8041], ["Hf", 0.1633, 0.1594, 0.9341], ["Ba", 0.3478, 0.0304, 0.6773], ["O", 0.1933, 0.8319, 0.9596], ["Hf", 0.0812, 0.5979, 0.7746], ["O", 0.5765, 0.2138, 0.7943], ["Ba", 0.148, 0.3263, 0.8704], ["Hf", 0.6483, 0.6177, 0.8298], ["Hf", 0.3424, 0.5013, 0.7805], ["Hf", 0.423, 0.2073, 0.8256], ["O", 0.7602, 0.7447, 0.7974], ["O", 0.01, 0.6484, 0.9089], ["O", 0.9981, 0.0292, 0.9607], ["Hf", 0.7465, 0.1726, 0.7825], ["O", 0.8939, 0.3771, 0.7719], ["O", 0.1969, 0.5275, 0.9112], ["O", 0.8262, 0.1622, 0.9592], ["O", 0.0779, 0.4079, 0.6809], ["O", 0.3789, 0.0949, 0.7378], ["Ba", 0.4301, 0.8034, 0.8397], ["Hf", 0.4613, 0.1282, 0.9481], ["O", 0.8416, 0.6893, 0.8513], ["O", 0.9827, 0.6581, 0.7999], ["Hf", 0.6795, 0.6628, 0.9357], ["O", 0.5411, 0.9229, 0.6988], ["O", 0.3305, 0.1902, 0.7856], ["Hf", 0.8383, 0.0246, 0.9336], ["O", 0.1513, 0.8366, 0.6387], ["O", 0.2134, 0.9355, 0.8075], ["O", 0.1729, 0.0172, 0.9089], ["O", 0.41, 0.0568, 0.8514], ["Ba", 0.844, 0.7771, 0.7413], ["O", 0.4762, 0.9481, 0.6407], ["Hf", 0.8434, 0.8499, 0.6665], ["O", 0.2609, 0.636, 0.7917], ["O", 0.0339, 0.5394, 0.7319], ["O", 0.6699, 0.8393, 0.9587], ["Hf", 0.5146, 0.2744, 0.7576]]}, "structure_after_r2scan": {"lattice_angstrom": [[9.567, 5.524, 0.0], [-9.567, 5.524, 0.0], [0.0, 0.0, 46.714]], "sites_fractional": [["Ga", 0.0037, 0.5087, 0.5994], ["Ga", 0.1688, 0.8374, 0.6003], ["Ga", 0.9989, 0.9988, 0.6014], ["Ga", 0.1651, 0.3324, 0.5903], ["Ga", 0.3343, 0.6665, 0.5996], ["Ga", 0.3371, 0.1678, 0.6025], ["Ga", 0.5091, 0.5009, 0.6], ["Ga", 0.6685, 0.8343, 0.6011], ["Ga", 0.4978, 0.9946, 0.6022], ["Ga", 0.6691, 0.3331, 0.6032], ["Ga", 0.836, 0.6688, 0.6019], ["Ga", 0.8335, 0.1659, 0.6007], ["N", 0.1707, 0.6706, 0.5861], ["N", 0.3363, 0.0021, 0.5872], ["N", 0.1663, 0.1646, 0.5867], ["N", 0.3377, 0.4982, 0.5864], ["N", 0.5028, 0.8325, 0.5865], ["N", 0.5045, 0.3323, 0.587], ["N", 0.6715, 0.6705, 0.587], ["N", 0.8332, 0.001, 0.5869], ["N", 0.6649, 0.1649, 0.5884], ["N", 0.8325, 0.5011, 0.5872], ["N", 0.9999, 0.8337, 0.5867], ["N", 0.9999, 0.3379, 0.586], ["Ga", 0.1673, 0.6679, 0.5448], ["Ga", 0.3343, 0.0002, 0.5457], ["Ga", 0.1668, 0.163, 0.5444], ["Ga", 0.3368, 0.5025, 0.544], ["Ga", 0.5014, 0.8345, 0.5452], ["Ga", 0.5011, 0.3325, 0.5457], ["Ga", 0.6684, 0.6681, 0.5453], ["Ga", 0.8329, 0.9997, 0.5454], ["Ga", 0.6652, 0.1664, 0.5462], ["Ga", 0.8318, 0.5001, 0.5456], ["Ga", 0.9994, 0.8326, 0.5454], ["Ga", 0.997, 0.3339, 0.5439], ["N", 0.0, 0.5, 0.5313], ["N", 0.1667, 0.8333, 0.5313], ["N", 0.0, 0.0, 0.5313], ["N", 0.1667, 0.3333, 0.5313], ["N", 0.3333, 0.6667, 0.5313], ["N", 0.3333, 0.1667, 0.5313], ["N", 0.5, 0.5, 0.5313], ["N", 0.6667, 0.8333, 0.5313], ["N", 0.5, 0.0, 0.5313], ["N", 0.6667, 0.3333, 0.5313], ["N", 0.8333, 0.6667, 0.5313], ["N", 0.8333, 0.1667, 0.5313], ["Ga", 0.0, 0.5, 0.4894], ["Ga", 0.1667, 0.8333, 0.4894], ["Ga", 0.0, 0.0, 0.4894], ["Ga", 0.1667, 0.3333, 0.4894], ["Ga", 0.3333, 0.6667, 0.4894], ["Ga", 0.3333, 0.1667, 0.4894], ["Ga", 0.5, 0.5, 0.4894], ["Ga", 0.6667, 0.8333, 0.4894], ["Ga", 0.5, 0.0, 0.4894], ["Ga", 0.6667, 0.3333, 0.4894], ["Ga", 0.8333, 0.6667, 0.4894], ["Ga", 0.8333, 0.1667, 0.4894], ["N", 0.1667, 0.6667, 0.4757], ["N", 0.3333, 1.0, 0.4757], ["N", 0.1667, 0.1667, 0.4757], ["N", 0.3333, 0.5, 0.4757], ["N", 0.5, 0.8333, 0.4757], ["N", 0.5, 0.3333, 0.4757], ["N", 0.6667, 0.6667, 0.4757], ["N", 0.8333, 1.0, 0.4757], ["N", 0.6667, 0.1667, 0.4757], ["N", 0.8333, 0.5, 0.4757], ["N", 0.0, 0.8333, 0.4757], ["N", 1.0, 0.3333, 0.4757], ["Ga", 0.1667, 0.6667, 0.4338], ["Ga", 0.3333, 1.0, 0.4338], ["Ga", 0.1667, 0.1667, 0.4338], ["Ga", 0.3333, 0.5, 0.4338], ["Ga", 0.5, 0.8333, 0.4338], ["Ga", 0.5, 0.3333, 0.4338], ["Ga", 0.6667, 0.6667, 0.4338], ["Ga", 0.8333, 1.0, 0.4338], ["Ga", 0.6667, 0.1667, 0.4338], ["Ga", 0.8333, 0.5, 0.4338], ["Ga", 0.0, 0.8333, 0.4338], ["Ga", 1.0, 0.3333, 0.4338], ["N", 0.0, 0.5, 0.4201], ["N", 0.1667, 0.8333, 0.4201], ["N", 0.0, 0.0, 0.4201], ["N", 0.1667, 0.3333, 0.4201], ["N", 0.3333, 0.6667, 0.4201], ["N", 0.3333, 0.1667, 0.4201], ["N", 0.5, 0.5, 0.4201], ["N", 0.6667, 0.8333, 0.4201], ["N", 0.5, 0.0, 0.4201], ["N", 0.6667, 0.3333, 0.4201], ["N", 0.8333, 0.6667, 0.4201], ["N", 0.8333, 0.1667, 0.4201], ["Ga", 0.0, 0.5, 0.3782], ["Ga", 0.1667, 0.8333, 0.3782], ["Ga", 0.0, 0.0, 0.3782], ["Ga", 0.1667, 0.3333, 0.3782], ["Ga", 0.3333, 0.6667, 0.3782], ["Ga", 0.3333, 0.1667, 0.3782], ["Ga", 0.5, 0.5, 0.3782], ["Ga", 0.6667, 0.8333, 0.3782], ["Ga", 0.5, 0.0, 0.3782], ["Ga", 0.6667, 0.3333, 0.3782], ["Ga", 0.8333, 0.6667, 0.3782], ["Ga", 0.8333, 0.1667, 0.3782], ["N", 0.1667, 0.6667, 0.3645], ["N", 0.3333, 1.0, 0.3645], ["N", 0.1667, 0.1667, 0.3645], ["N", 0.3333, 0.5, 0.3645], ["N", 0.5, 0.8333, 0.3645], ["N", 0.5, 0.3333, 0.3645], ["N", 0.6667, 0.6667, 0.3645], ["N", 0.8333, 1.0, 0.3645], ["N", 0.6667, 0.1667, 0.3645], ["N", 0.8333, 0.5, 0.3645], ["N", 0.0, 0.8333, 0.3645], ["N", 1.0, 0.3333, 0.3645], ["H", 0.3333, 1.0, 0.3427], ["H", 0.1667, 0.1667, 0.3427], ["H", 0.3333, 0.5, 0.3427], ["H", 0.5, 0.8333, 0.3427], ["H", 0.6667, 0.6667, 0.3427], ["H", 0.6667, 0.1667, 0.3427], ["H", 0.8333, 0.5, 0.3427], ["H", 0.0, 0.8333, 0.3427], ["H", 1.0, 0.3333, 0.3427], ["Ga", 0.9993, 0.5003, 0.9998], ["Ga", 0.1701, 0.8355, 0.9977], ["Ga", 0.9981, 0.0002, 0.0001], ["Ga", 0.1654, 0.3333, 0.0006], ["Ga", 0.3312, 0.6668, 0.9998], ["Ga", 0.3286, 0.1713, 0.0046], ["Ga", 0.4992, 0.5017, 0.0], ["Ga", 0.6672, 0.8327, 0.9999], ["Ga", 0.5035, 0.9961, 0.0021], ["Ga", 0.6544, 0.3234, 0.0003], ["Ga", 0.8307, 0.6612, 0.9998], ["Ga", 0.8329, 0.1667, 0.9982], ["N", 0.1664, 0.6685, 0.0136], ["N", 0.3359, 0.0024, 0.0135], ["N", 0.1598, 0.1661, 0.0156], ["N", 0.3321, 0.5013, 0.0137], ["N", 0.4996, 0.8286, 0.014], ["N", 0.4979, 0.3374, 0.0151], ["N", 0.6665, 0.6674, 0.0139], ["N", 0.8312, 0.9994, 0.0135], ["N", 0.6675, 0.1642, 0.0143], ["N", 0.8274, 0.4919, 0.0131], ["N", 0.0008, 0.8321, 0.0121], ["N", 0.9986, 0.3331, 0.0131], ["Ga", 0.1667, 0.6671, 0.0552], ["Ga", 0.3333, 0.9992, 0.0555], ["Ga", 0.1647, 0.1667, 0.0565], ["Ga", 0.3333, 0.5003, 0.0554], ["Ga", 0.5001, 0.832, 0.0557], ["Ga", 0.5008, 0.3351, 0.0563], ["Ga", 0.6667, 0.667, 0.0554], ["Ga", 0.8329, 0.0002, 0.0552], ["Ga", 0.6677, 0.1668, 0.0556], ["Ga", 0.8326, 0.4987, 0.055], ["Ga", 0.0005, 0.8332, 0.0546], ["Ga", 0.9995, 0.3331, 0.055], ["N", 0.0, 0.5, 0.0693], ["N", 0.1667, 0.8333, 0.0693], ["N", 0.0, 0.0, 0.0693], ["N", 0.1667, 0.3333, 0.0693], ["N", 0.3333, 0.6667, 0.0693], ["N", 0.3333, 0.1667, 0.0693], ["N", 0.5, 0.5, 0.0693], ["N", 0.6667, 0.8333, 0.0693], ["N", 0.5, 0.0, 0.0693], ["N", 0.6667, 0.3333, 0.0693], ["N", 0.8333, 0.6667, 0.0693], ["N", 0.8333, 0.1667, 0.0693], ["Ga", 0.0, 0.5, 0.1112], ["Ga", 0.1667, 0.8333, 0.1112], ["Ga", 0.0, 0.0, 0.1112], ["Ga", 0.1667, 0.3333, 0.1112], ["Ga", 0.3333, 0.6667, 0.1112], ["Ga", 0.3333, 0.1667, 0.1112], ["Ga", 0.5, 0.5, 0.1112], ["Ga", 0.6667, 0.8333, 0.1112], ["Ga", 0.5, 0.0, 0.1112], ["Ga", 0.6667, 0.3333, 0.1112], ["Ga", 0.8333, 0.6667, 0.1112], ["Ga", 0.8333, 0.1667, 0.1112], ["N", 0.1667, 0.6667, 0.1249], ["N", 0.3333, 1.0, 0.1249], ["N", 0.1667, 0.1667, 0.1249], ["N", 0.3333, 0.5, 0.1249], ["N", 0.5, 0.8333, 0.1249], ["N", 0.5, 0.3333, 0.1249], ["N", 0.6667, 0.6667, 0.1249], ["N", 0.8333, 1.0, 0.1249], ["N", 0.6667, 0.1667, 0.1249], ["N", 0.8333, 0.5, 0.1249], ["N", 0.0, 0.8333, 0.1249], ["N", 1.0, 0.3333, 0.1249], ["Ga", 0.1667, 0.6667, 0.1668], ["Ga", 0.3333, 1.0, 0.1668], ["Ga", 0.1667, 0.1667, 0.1668], ["Ga", 0.3333, 0.5, 0.1668], ["Ga", 0.5, 0.8333, 0.1668], ["Ga", 0.5, 0.3333, 0.1668], ["Ga", 0.6667, 0.6667, 0.1668], ["Ga", 0.8333, 1.0, 0.1668], ["Ga", 0.6667, 0.1667, 0.1668], ["Ga", 0.8333, 0.5, 0.1668], ["Ga", 0.0, 0.8333, 0.1668], ["Ga", 1.0, 0.3333, 0.1668], ["N", 0.0, 0.5, 0.1805], ["N", 0.1667, 0.8333, 0.1805], ["N", 0.0, 0.0, 0.1805], ["N", 0.1667, 0.3333, 0.1805], ["N", 0.3333, 0.6667, 0.1805], ["N", 0.3333, 0.1667, 0.1805], ["N", 0.5, 0.5, 0.1805], ["N", 0.6667, 0.8333, 0.1805], ["N", 0.5, 0.0, 0.1805], ["N", 0.6667, 0.3333, 0.1805], ["N", 0.8333, 0.6667, 0.1805], ["N", 0.8333, 0.1667, 0.1805], ["Ga", 0.0, 0.5, 0.2224], ["Ga", 0.1667, 0.8333, 0.2224], ["Ga", 0.0, 0.0, 0.2224], ["Ga", 0.1667, 0.3333, 0.2224], ["Ga", 0.3333, 0.6667, 0.2224], ["Ga", 0.3333, 0.1667, 0.2224], ["Ga", 0.5, 0.5, 0.2224], ["Ga", 0.6667, 0.8333, 0.2224], ["Ga", 0.5, 0.0, 0.2224], ["Ga", 0.6667, 0.3333, 0.2224], ["Ga", 0.8333, 0.6667, 0.2224], ["Ga", 0.8333, 0.1667, 0.2224], ["N", 0.1667, 0.6667, 0.2361], ["N", 0.3333, 1.0, 0.2361], ["N", 0.1667, 0.1667, 0.2361], ["N", 0.3333, 0.5, 0.2361], ["N", 0.5, 0.8333, 0.2361], ["N", 0.5, 0.3333, 0.2361], ["N", 0.6667, 0.6667, 0.2361], ["N", 0.8333, 1.0, 0.2361], ["N", 0.6667, 0.1667, 0.2361], ["N", 0.8333, 0.5, 0.2361], ["N", 0.0, 0.8333, 0.2361], ["N", 1.0, 0.3333, 0.2361], ["H", 0.3333, 1.0, 0.2579], ["H", 0.1667, 0.1667, 0.2579], ["H", 0.3333, 0.5, 0.2579], ["H", 0.5, 0.8333, 0.2579], ["H", 0.6667, 0.6667, 0.2579], ["H", 0.6667, 0.1667, 0.2579], ["H", 0.8333, 0.5, 0.2579], ["H", 0.0, 0.8333, 0.2579], ["H", 1.0, 0.3333, 0.2579], ["O", 0.2938, 0.3362, 0.9103], ["O", 0.1886, 0.3392, 0.9613], ["Hf", 0.9006, 0.7272, 0.892], ["O", 0.8397, 0.9738, 0.6982], ["O", 0.4582, 0.5923, 0.8151], ["O", 0.8409, 0.8366, 0.9159], ["Hf", 0.505, 0.5697, 0.7196], ["O", 0.6698, 0.9779, 0.9104], ["Hf", 0.5053, 0.8442, 0.9306], ["O", 0.837, 0.6737, 0.6426], ["O", 0.3453, 0.6486, 0.6376], ["O", 0.7187, 0.5662, 0.9046], ["O", 0.6864, 0.6664, 0.6914], ["Hf", 0.4894, 0.7982, 0.6615], ["O", 0.1111, 0.8586, 0.8682], ["O", 0.615, 0.979, 0.8029], ["O", 0.8602, 0.2011, 0.6386], ["O", 0.3407, 0.8327, 0.9055], ["O", 0.3322, 0.67, 0.9591], ["O", 0.5553, 0.4138, 0.8324], ["O", 0.3102, 0.5568, 0.7397], ["O", 0.9674, 0.9715, 0.8236], ["O", 0.5894, 0.2617, 0.9634], ["Hf", 0.2218, 0.9943, 0.7663], ["Ba", 0.4522, 0.8517, 0.7541], ["O", 0.4521, 0.4359, 0.7556], ["O", 0.8495, 0.5034, 0.6884], ["O", 0.4937, 0.1256, 0.909], ["O", 0.1637, 0.3494, 0.7903], ["O", 0.6632, 0.2048, 0.7442], ["Hf", 0.1505, 0.6646, 0.9351], ["O", 0.2351, 0.213, 0.8351], ["O", 0.5984, 0.735, 0.7429], ["Hf", 0.3275, 0.4983, 0.9347], ["O", 0.1648, 0.7957, 0.7573], ["O", 0.3056, 0.1688, 0.9657], ["O", 0.4953, 0.9715, 0.9621], ["Hf", 0.8831, 0.3534, 0.6621], ["O", 0.33, 0.1789, 0.6404], ["Ba", 0.7839, 0.374, 0.9274], ["Hf", 0.8284, 0.4002, 0.7304], ["O", 0.4945, 0.3969, 0.6946], ["O", 0.9757, 0.9903, 0.6396], ["O", 0.0048, 0.1458, 0.9099], ["Hf", 0.7358, 0.0551, 0.7141], ["O", 0.7588, 0.0394, 0.7555], ["Hf", 0.1038, 0.1551, 0.8011], ["Hf", 0.3167, 0.9869, 0.8871], ["Hf", 0.7706, 0.9287, 0.809], ["O", 0.6673, 0.8137, 0.842], ["Hf", 0.6584, 0.4941, 0.6679], ["O", 0.6989, 0.3514, 0.6432], ["O", 0.0017, 0.5299, 0.6386], ["O", 0.9889, 0.8253, 0.689], ["Ba", 0.2822, 0.3615, 0.6597], ["O", 0.7973, 0.6325, 0.9619], ["O", 0.4979, 0.5198, 0.9605], ["O", 0.2053, 0.7329, 0.6881], ["O", 0.6645, 0.8281, 0.642], ["Hf", 0.0314, 0.8299, 0.8291], ["O", 0.8165, 0.2511, 0.7004], ["O", 0.0612, 0.0232, 0.7658], ["O", 0.5012, 0.6683, 0.9155], ["O", 0.6993, 0.4627, 0.7422], ["O", 0.5328, 0.4993, 0.6385], ["Hf", 0.197, 0.5684, 0.7057], ["O", 0.013, 0.5199, 0.9608], ["Hf", 0.0303, 0.6984, 0.666], ["O", 0.3997, 0.6215, 0.6899], ["O", 0.8994, 0.147, 0.805], ["Hf", 0.1663, 0.1688, 0.936], ["Ba", 0.3482, 0.0304, 0.6775], ["O", 0.2045, 0.8439, 0.9588], ["Hf", 0.0797, 0.6028, 0.7765], ["O", 0.5749, 0.223, 0.794], ["Ba", 0.1344, 0.3277, 0.8719], ["Hf", 0.6488, 0.6245, 0.8285], ["Hf", 0.3411, 0.5047, 0.7806], ["Hf", 0.4189, 0.2165, 0.8248], ["O", 0.7532, 0.744, 0.7953], ["O", 0.0005, 0.6392, 0.9084], ["O", 0.9984, 0.0275, 0.9611], ["Hf", 0.7437, 0.1799, 0.7832], ["O", 0.8916, 0.3866, 0.7735], ["O", 0.1918, 0.5291, 0.9114], ["O", 0.8263, 0.1588, 0.9591], ["O", 0.0821, 0.4124, 0.6811], ["O", 0.3802, 0.0993, 0.7379], ["Ba", 0.433, 0.8042, 0.8395], ["Hf", 0.4187, 0.0928, 0.9473], ["O", 0.8397, 0.6954, 0.8506], ["O", 0.0009, 0.6635, 0.8065], ["Hf", 0.6723, 0.6588, 0.9364], ["O", 0.546, 0.9294, 0.6989], ["O", 0.3312, 0.2027, 0.7845], ["Hf", 0.8389, 0.0193, 0.9338], ["O", 0.1541, 0.8374, 0.6389], ["O", 0.2136, 0.9564, 0.8082], ["O", 0.232, 0.0463, 0.9168], ["O", 0.4149, 0.071, 0.8509], ["Ba", 0.8514, 0.7823, 0.7406], ["O", 0.4797, 0.9525, 0.6409], ["Hf", 0.8473, 0.8549, 0.6667], ["O", 0.2648, 0.6444, 0.7907], ["O", 0.0402, 0.5413, 0.7332], ["O", 0.6691, 0.8362, 0.9589], ["Hf", 0.5169, 0.2832, 0.7571]]}, "definitions": "The barrier for holes is the channel's valence edge less the insulator's, and that for electrons is the insulator's conduction edge less the channel's. By our own rule, the glass's valence edge passes over one filled level for every 20 anions, which in oxides usually puts it 0.2 to 0.7 eV under the highest, and with nitrogen can put it further. Its conduction edge passes over up to as many empty levels that are spread over fewer than ten atoms.", "run_times": ["r²SCAN and HSE06 on the channel's crystal (4 atoms): 11 s on 16 vCPUs (Intel Xeon).", "melt, quench and vibrations of the glass with PET-MAD, 6 runs (98 atoms): 853 to 956 s each on 4 vCPUs (Intel Xeon).", "r²SCAN relaxation of the glass in the DFT code, 6 runs (98 atoms): 169 to 1,075 s each on 16 vCPUs (AMD EPYC, Intel Xeon).", "levels of the glass in the DFT code, once with HSE06 and twice with dielectric-dependent PBE0, 6 runs (98 atoms): 490 to 875 s each on 16 vCPUs (AMD EPYC, Intel Xeon).", "melt and quench of the insulator on the channel with PET-MAD, 10 runs (275 atoms): 776 to 3,564 s each on 16 vCPUs (AMD EPYC, Intel Xeon).", "r²SCAN relaxation of the stack in the DFT code, 10 runs (365 atoms): 426 to 1,045 s each on 16 vCPUs (AMD EPYC, Intel Xeon)."]}